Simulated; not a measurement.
{"formula": "VFeIrAl", "space_group": "F-43m", "property": "relaxed structure and formation energy", "method": {"name": "r²SCAN", "program": "dft", "known_error": "On magnetic metals in our tests, it missed measured formation enthalpies by 0.08 eV per atom and volumes by 2% on average. Its competing phases and elements may have used any of our builds. Put on one zero, their energies agreed within 0.13 meV per atom in nine of ten, but about one magnetic run in fifty ended in another state."}, "notes": ["A learned potential took the relaxation's first steps, and DFT finished it. No distortion of lower symmetry was looked for, except any that an order of spins or orbitals brings, so the crystal may be unstable against one.", "The values with spin–orbit coupling rest on a further run, with no atom moved and the spins started along c. All the others leave it out.", "The hull is built from a list of measured and predicted phases of these elements, in the same method. Most of those were relaxed by a learned potential and then loosely by DFT, which in a few left the potential's cell as it was.", "In our tests the cohesive energies of 22 transition metals missed by 0.4 eV per atom on average, and a compound carries its elements' errors in proportion.", "The states at the Fermi level are averaged over about 0.1 eV.", "Our list of phases has no other structure of this formula, so none was compared.", "r²SCAN puts the magnetic metals Cr, Fe and Co too low in energy beside many of their compounds, so one that has been made can seem unstable, most of all where that element is among its competing phases. In our tests, the formation energies of CoSb, Co₂P, Zr₂Co, HfCo₂, FeGe, FeSi and Cr₃Si lay about 0.1 to 0.2 eV per atom above measured ones, but those of Pt's alloys with Cr or Fe (CrPt₃, FePt, FePt₃ and Fe₃Pt) lay about as far below.", "r²SCAN can give a metal moments that are too large, or that the real one lacks, and can choose the wrong order."], "caution": "Some of these results are doubtful; see the notes after them.", "structure": {"cell": {"a": 5.926}, "sites": [["V", "4a", 0, 0, 0], ["Fe", "4c", 0.25, 0.25, 0.25], ["Ir", "4d", 0.75, 0.75, 0.75], ["Al", "4b", 0.5, 0.5, 0.5]], "relaxed_in": "r²SCAN", "before_relaxation": {"source": "a calculated one from the Open Quantum Materials Database", "space_group": "F-43m", "cell": {"a": 5.912}, "sites": [["V", "4a", 0, 0, 0], ["Fe", "4c", 0.25, 0.25, 0.25], ["Ir", "4d", 0.75, 0.75, 0.75], ["Al", "4b", 0.5, 0.5, 0.5]]}}, "values": {"formation_energy_eV_per_atom": -0.572, "energy_above_hull_meV_per_atom": 36, "cohesive_energy_eV_per_atom": 5.58, "band_gap_eV": 0.0, "states_at_fermi_level_per_eV_per_atom": 0.38, "unenhanced_sommerfeld_coefficient_mJ_per_K2_per_mol_of_atoms": 0.9, "density_g_per_cm3": 10.4, "volume_Å3_per_atom": 13.01, "magnetic_order": "antiferromagnetic", "kind_of_order_is_decided_in_this_method": true, "net_moment_μB_per_formula_unit": 0.0, "formation_energy_with_spin_orbit_eV_per_atom": -0.568, "band_gap_with_spin_orbit_eV": 0.0, "states_at_fermi_level_with_spin_orbit_per_eV_per_atom": 0.39, "dimensions_of_bonding": 3, "is_polar": false, "nearest_neighbours_Å": {"Fe–Al": 2.57, "V–Ir": 2.57}, "neighbours": {"V": "4 Ir at 2.57 Å, 4 Fe at 2.57 Å and 6 Al at 2.96 Å", "Fe": "4 Al at 2.57 Å, 4 V at 2.57 Å and 6 Ir at 2.96 Å", "Ir": "4 V at 2.57 Å, 4 Al at 2.57 Å and 6 Fe at 2.96 Å", "Al": "4 Fe at 2.57 Å, 4 Ir at 2.57 Å and 6 V at 2.96 Å"}, "lowest_mixture_of_other_formulas": [{"formula": "FeIr5Al6", "space_group": "Cmmm", "share_of_atoms": 0.422, "formation_energy_eV_per_atom": -0.933, "structure_is_from": "Alexandria"}, {"formula": "VFe3", "space_group": "Immm", "share_of_atoms": 0.286, "formation_energy_eV_per_atom": -0.115, "structure_is_from": "our own calculations"}, {"formula": "V3Ir", "space_group": "Pm-3n", "share_of_atoms": 0.218, "formation_energy_eV_per_atom": -0.563, "structure_is_from": "the Materials Project"}, {"formula": "V3Ir4Al8", "space_group": "Pm-3m", "share_of_atoms": 0.073, "formation_energy_eV_per_atom": -0.795, "structure_is_by_analogy": true}], "energy_above_that_mixture_meV_per_atom": 36}, "notes_on_the_results": {"notes": ["The formation energy is relative to bcc V, ferromagnetic bcc Fe, fcc Ir and fcc Al.", "In its magnetic order, a distortion strains the crystal by up to 1.1%, which is averaged out in the structure that is given."]}, "run_times": {"relaxation_and_ground_state": ["The learned potential PET-OMat, first guess at the structure, which DFT may not use (4 atoms): 9 s on 4 vCPUs (AMD EPYC).", "r²SCAN single point, 3 runs (4 atoms, spin-polarised): from 7 s (8×8×8 k-mesh, light settings) to 17 s (9×9×9 k-mesh, light settings) on 4 vCPUs (AMD EPYC), summing to 34 s.", "r²SCAN relaxation, 3 runs (4 atoms, 9×9×9 k-mesh, spin-polarised): from 14 s to 14 s (both of those: 5 steps) on 4 vCPUs (AMD EPYC), summing to 42 s.", "r²SCAN relaxation, 5 runs (spin-polarised): from 8 s (4 atoms, 16×16×16 k-mesh, 4 steps) to 26 s (16 atoms, 200 k-points, 5 steps) on 16 vCPUs (AMD EPYC), summing to 70 s.", "r²SCAN single point, 11 runs: from 5 s (4 atoms, 9×9×9 k-mesh, spin-polarised, light settings) to 40 s (16 atoms, 216 k-points, spin-polarised, light settings) on 4 vCPUs (AMD EPYC), summing to 3.5 min.", "r²SCAN single point with band energies (8 atoms, 864 k-points, bands at 207 k-points, spin-polarised): 21 s on 16 vCPUs (AMD EPYC).", "r²SCAN single point with density of states (8 atoms, 245 k-points, 1,960-point k-mesh for the density of states, spin-polarised): 14 s on 16 vCPUs (AMD EPYC).", "r²SCAN+SOC single point with density of states (8 atoms, 245 k-points, 1,960-point k-mesh for the density of states): 22 s on 16 vCPUs (AMD EPYC).", "Together these used 54 vCPU-minutes."]}}